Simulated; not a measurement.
{"formula": "MgAl6O10", "space_group": "Cm", "property": "effective masses", "method": {"name": "r²SCAN without spin–orbit coupling or phonons, as the bare bands' conductivity masses, averaged over each edge's carriers at 300 K", "program": "The DFT code and BoltzTraP2 26.3.1", "known_error": "We have no test on bands as narrow as its holes', whose masses depend strongly on the functional, and whose real carriers often hop as small polarons, while in our tests the electrons' masses of 12 semiconductors were 8% off HSE06's."}, "notes": ["A carrier's mass is the harmonic mean over directions.", "The distance to the next band is the least at one k-point, among the states within 0.1 eV of the edge.", "Values are capped at 50 mₑ. A heavier mass is only rough, and the interpolation's noise can make it far too light.", "The calculated cell is nearly 5 copies of a smaller one. That folds the bands, so the next band can be the same one, brought from another wavevector.", "The remaining notes are on the crystal's structure and ground state.", "The gap in r²SCAN is typically 20 to 30% too narrow, by our tests."], "caution": "The crystal's structure or ground state is in some doubt; see the notes after the results.", "structure": {"cell": {"a": 9.711, "b": 5.671, "c": 23.301, "beta": 98.27}, "sites": [["Mg", "2a", 0.0003, 0, 0.0002], ["Mg", "2a", 0.0597, 0, 0.1562], ["Mg", "2a", 0.203, 0, 0.6025], ["Mg", "2a", 0.4093, 0, 0.2078], ["Al", "2a", 0.1501, 0, 0.3896], ["Al", "2a", 0.2662, 0, 0.7605], ["Al", "2a", 0.3224, 0, 0.9799], ["Al", "2a", 0.4691, 0, 0.3631], ["Al", "2a", 0.5254, 0, 0.5814], ["Al", "2a", 0.5301, 0, 0.0809], ["Al", "2a", 0.6046, 0, 0.8087], ["Al", "2a", 0.6632, 0, 0.9556], ["Al", "2a", 0.7327, 0, 0.6826], ["Al", "2a", 0.7343, 0, 0.1817], ["Al", "2a", 0.8079, 0, 0.4099], ["Al", "2a", 0.8667, 0, 0.5574], ["Al", "2a", 0.9365, 0, 0.284], ["Al", "2a", 0.947, 0, 0.788], ["Al", "4b", 0.0868, 0.2491, 0.4841], ["Al", "4b", 0.1871, 0.2521, 0.2838], ["Al", "4b", 0.2828, 0.2477, 0.081], ["Al", "4b", 0.3831, 0.2507, 0.8822], ["Al", "4b", 0.4854, 0.2465, 0.6825], ["O", "2a", 0.0765, 0, 0.7309], ["O", "2a", 0.0914, 0, 0.2434], ["O", "2a", 0.1719, 0, 0.521], ["O", "2a", 0.1966, 0, 0.0357], ["O", "2a", 0.2807, 0, 0.3329], ["O", "2a", 0.2951, 0, 0.8356], ["O", "2a", 0.3792, 0, 0.1255], ["O", "2a", 0.4004, 0, 0.637], ["O", "2a", 0.4758, 0, 0.9313], ["O", "2a", 0.4988, 0, 0.4381], ["O", "2a", 0.583, 0, 0.7291], ["O", "2a", 0.6053, 0, 0.2374], ["O", "2a", 0.6795, 0, 0.5332], ["O", "2a", 0.6831, 0, 0.036], ["O", "2a", 0.7862, 0, 0.3298], ["O", "2a", 0.789, 0, 0.8292], ["O", "2a", 0.8642, 0, 0.1298], ["O", "2a", 0.8873, 0, 0.6384], ["O", "2a", 0.9682, 0, 0.9191], ["O", "2a", 0.9924, 0, 0.4308], ["O", "4b", 0.0169, 0.2523, 0.8275], ["O", "4b", 0.0402, 0.2364, 0.331], ["O", "4b", 0.1274, 0.278, 0.6377], ["O", "4b", 0.1418, 0.2795, 0.1301], ["O", "4b", 0.2202, 0.2525, 0.429], ["O", "4b", 0.2494, 0.2484, 0.9354], ["O", "4b", 0.3284, 0.2783, 0.2374], ["O", "4b", 0.3387, 0.2663, 0.7291], ["O", "4b", 0.4257, 0.2239, 0.0362], ["O", "4b", 0.4527, 0.2489, 0.5371]], "relaxed_in": "r²SCAN", "starting_structure": "a calculated one from the Alexandria database"}, "values": {"electron_mass_mₑ": 0.58, "electron_masses_by_direction_mₑ": {"along a": 0.41, "along b": 0.42, "normal to the ab plane": 2.6}, "electron_density_of_states_mass_mₑ": 0.58, "effective_density_of_conduction_states_at_300_K_per_cm3": 1.1e+19, "distance_to_the_next_conduction_band_eV": 0.46, "hole_mass_mₑ": 3.7, "hole_masses_by_direction_mₑ": {"along a": 1.4, "along b": 8.7, "normal to the ab plane": "over 50"}, "hole_density_of_states_mass_mₑ": 4.3, "effective_density_of_valence_states_at_300_K_per_cm3": 2.3e+20, "distance_to_the_next_valence_band_eV": 0.49}, "ground_state": {"method": "r²SCAN", "program": "dft", "energy_above_hull_meV_per_atom": 60, "magnetic_order": "none"}, "notes_on_the_results": {"notes": ["Holes: 1.45 mₑ along a, 8.68 along b and over 100000 normal to the ab plane, with a harmonic mean of 3.72. Their density-of-states mass, with all bands and valleys, is 4.33 mₑ. At the edge's own wavevector, the next band lies 0.49 eV lower. Among the states within 0.1 eV of the edge, that vertical distance is no smaller.", "The remaining notes are on the crystal's structure and ground state.", "Another structure of this formula, one from the Materials Project in space group Cm too but with its atoms arranged differently, lies 22 meV per atom below the crystal."]}, "run_times": {"this_property": ["r²SCAN single point with band energies, 6 runs (68 atoms, 16 k-points): from 13 s (bands at 1 k-point) to 4.8 min (bands at 320 k-points) on 16 vCPUs, summing to 15 min.", "BoltzTraP2, band interpolation and Boltzmann transport (68 atoms, 4 bands, 264 irreducible k-points): 3 s on 4 vCPUs (AMD EPYC).", "Together these used 4.0 vCPU-hours."]}}